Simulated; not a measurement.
{"formula": "Mn2Pd4GaSb", "space_group": "R-3m", "property": "plasma frequency and Fermi velocity", "method": {"name": "r²SCAN", "program": "The DFT code and BoltzTraP2 26.3.1", "known_error": "In our tests on 28 metals, its plasma frequencies missed the measured ones by 13% in the median and were mostly too high, most of all in the magnets Fe and FeSn, at 1.7 and 2.6 times the measured."}, "notes": ["BoltzTraP2 interpolated the bands from 169 irreducible k-points. The sums over the Fermi surface are at 300 K, without spin–orbit coupling. The plasma frequency is Drude's, unscreened. All electrons are taken to have one mean free path λ, which isn't calculated. Correlations that make electrons heavier are left out.", "These are the figures of the magnetic order that is given, and can change much with that order.", "The remaining notes are on the crystal's structure and ground state.", "r²SCAN can give a metal moments that are too large, or that the real one lacks, and can choose the wrong order."], "values": {"plasma_frequency_eV": 4.77, "rms_fermi_velocity_1e5_m_per_s": 5.92, "resistivity_times_mean_free_path_1e-16_ohm_m2": 14.0, "lowest_plasma_frequency_eV": 3.73, "highest_plasma_frequency_eV": 5.21, "resistivity_times_mean_free_path_along_best_axis_1e-16_ohm_m2": 12.2, "resistivity_times_mean_free_path_along_worst_axis_1e-16_ohm_m2": 20.0, "spin_polarisation_of_current_percent": 24}, "structure": {"cell": {"a": 4.445, "c": 21.975}, "sites": [["Mn", "6c", 0, 0, 0.2513], ["Pd", "6c", 0, 0, 0.1178], ["Pd", "6c", 0, 0, 0.371], ["Ga", "3a", 0, 0, 0], ["Sb", "3b", 0, 0, 0.5]], "relaxed_in": "r²SCAN", "starting_structure": "a calculated one, made by putting other elements into a structure from the Materials Project or the Crystallography Open Database and relaxing it with the learned potential PET-OMat"}, "ground_state": {"method": "r²SCAN", "program": "dft", "energy_above_hull_meV_per_atom": 44, "magnetic_order": "ferromagnetic"}, "notes_on_the_results": {"notes": ["The plasma frequency is 5.21 eV in the ab plane and 3.73 along c, with a root mean square of 4.77.", "The resistivity times λ is 12.2 × 10⁻¹⁶ Ω m² in the ab plane and 20.0 along c, with a harmonic mean of 14.0.", "The mean plasma frequency is 3.75 eV for the majority spin and 2.94 eV for the minority spin, which add in squares. In these sums the two spins have 0.16 and 0.23 states per eV and atom, with root-mean-square velocities of 7.36 and 4.72 × 10⁵ m/s. With one relaxation time, the current's spin polarisation is 24%, in favour of the majority spin."]}, "run_times": {"this_property": ["r²SCAN single point with band energies, 3 runs (8 atoms, 864 k-points, spin-polarised): from 16 s (bands at 88 k-points) to 29 s (bands at 320 k-points) on 16 vCPUs (AMD EPYC), summing to 68 s.", "BoltzTraP2, band interpolation and Boltzmann transport, 2 runs (8 atoms, 11 bands): 13 s (88 irreducible k-points) and 16 s (169 irreducible k-points) on 4 vCPUs (Intel Xeon).", "Together these used 20 vCPU-minutes."]}}